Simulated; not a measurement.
{"formula": "Sr3Zn3Ga2", "space_group": "Cmcm", "property": "relaxed structure and formation energy", "method": {"name": "r²SCAN", "program": "dft", "known_error": "On alloys and other crystals with few anions or none in our tests, it missed measured formation enthalpies by 0.05 eV per atom and volumes by 1.5% on average. Its competing phases and elements may have used any of our builds. Put on one zero, their energies agreed within 0.13 meV per atom in nine of ten, but about one magnetic run in fifty ended in another state."}, "notes": ["A learned potential took the relaxation's first steps, and DFT finished it. No distortion of lower symmetry was looked for, except any that an order of spins or orbitals brings, so the crystal may be unstable against one.", "The hull is built from a list of measured and predicted phases of these elements, in the same method. Most of those were relaxed by a learned potential and then loosely by DFT, which in a few left the potential's cell as it was.", "The states at the Fermi level are averaged over about 0.1 eV.", "A label such as Sr1 counts that element's sites, in the structure's order.", "The formation energy is relative to fcc Sr (ferromagnetic in r²SCAN, unlike the real metal; the moments lower that metal by about 8 meV per Sr atom), hcp Zn and α-Ga.", "Our list of phases has no other structure of this formula, so none was compared."], "structure": {"cell": {"a": 4.665, "b": 11.101, "c": 15.699}, "sites": [["Sr", "4c", 0, 0.0938, 0.25], ["Sr", "8f", 0, 0.3934, 0.0997], ["Zn", "4c", 0, 0.7903, 0.25], ["Zn", "8f", 0, 0.1119, 0.0398], ["Ga", "8f", 0, 0.3085, 0.6022]], "relaxed_in": "r²SCAN", "before_relaxation": {"source": "a calculated one from the Alexandria database", "space_group": "Cmcm", "cell": {"a": 4.709, "b": 11.207, "c": 15.752}, "sites": [["Sr", "4c", 0, 0.0995, 0.25], ["Sr", "8f", 0, 0.3969, 0.1015], ["Zn", "4c", 0, 0.7991, 0.25], ["Zn", "8f", 0, 0.1131, 0.0386], ["Ga", "8f", 0, 0.305, 0.6001]]}}, "values": {"formation_energy_eV_per_atom": -0.36, "energy_above_hull_meV_per_atom": 18, "cohesive_energy_eV_per_atom": 2.29, "band_gap_eV": 0.0, "states_at_fermi_level_per_eV_per_atom": 0.49, "unenhanced_sommerfeld_coefficient_mJ_per_K2_per_mol_of_atoms": 1.16, "density_g_per_cm3": 4.89, "volume_Å3_per_atom": 25.41, "magnetic_order": "none", "dimensions_of_bonding": 3, "is_polar": false, "nearest_neighbours_Å": {"Zn–Ga": 2.57, "Sr–Zn": 3.19}, "neighbours": {"Sr1": "5 Zn (2 at 3.19, 2 at 3.31 and 1 at 3.37 Å), 4 Ga at 3.46 Å and 6 Sr (4 at 3.99 and 2 at 4.08 Å)", "Sr2": "7 Zn at 3.20 to 3.51 Å, 4 Ga (2 at 3.24 and 2 at 3.31 Å) and 4 Sr (1 at 3.92, 2 at 3.99 and 1 at 4.08 Å)", "Zn1": "2 Ga at 2.57 Å (129° apart) and 7 Sr (2 at 3.19, 1 at 3.37 and 4 at 3.51 Å)", "Zn2": "3 Ga (2 at 2.68 and 1 at 3.12 Å), 1 Zn at 2.78 Å and 6 Sr at 3.20 to 3.49 Å", "Ga": "4 Zn (1 at 2.57, 2 at 2.68 and 1 at 3.12 Å) and 6 Sr (2 at 3.24, 2 at 3.31 and 2 at 3.46 Å)"}, "lowest_mixture_of_other_formulas": [{"formula": "Sr2Zn3Ga", "space_group": "Cm", "share_of_atoms": 0.667, "formation_energy_eV_per_atom": -0.337, "structure_is_by_analogy": true}, {"formula": "Sr8Ga7", "space_group": "P2_13", "share_of_atoms": 0.208, "formation_energy_eV_per_atom": -0.481, "structure_is_from": "the Materials Project"}, {"formula": "SrZnGa", "space_group": "Imm2", "share_of_atoms": 0.125, "formation_energy_eV_per_atom": -0.426, "structure_is_from": "OQMD"}], "energy_above_that_mixture_meV_per_atom": 18}, "notes_on_the_results": {"notes": ["The relaxed crystal is itself among the listed phases, one from Alexandria.", "No lower state came from starting with parallel spins. The relaxation ended with a net 0.23 μB in its cell of 16 atoms, which counts as only a trace, so the final run had no spin."]}, "run_times": {"relaxation_and_ground_state": ["The learned potential PET-MAD, first guess at the structure, which DFT may not use (16 atoms): 11 s on 4 vCPUs (AMD EPYC).", "r²SCAN single point, 2 runs (16 atoms): 23 s (96 k-points, light settings) and 28 s (24 k-points, spin-polarised) on 4 vCPUs (AMD EPYC).", "r²SCAN single point, 3 runs (16 atoms): from 15 s (288 k-points) to 21 s (96 k-points, spin-polarised, light settings) on 16 vCPUs (AMD EPYC), summing to 54 s.", "r²SCAN relaxation (16 atoms, 120 k-points, spin-polarised, 6 steps): 60 s on 16 vCPUs (AMD EPYC).", "r²SCAN single point with band energies (16 atoms, 120 k-points, bands at 112 k-points): 24 s on 16 vCPUs (AMD EPYC).", "Together these used 41 vCPU-minutes."]}}